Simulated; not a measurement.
{"case": "Ga in place of Si at the interface of SiO₂ on Si(110), graded model", "method": "The results below are calculated by density functional theory, and not measured. Each follows the name of its functional. The learned potential PET-MAD relaxed 295 starting structures. From its lowest and displacements of the best, r²SCAN in our DFT code (PAW, 500 eV, Gaussian smearing of 0.1 eV) relaxed 37 to 0.02 eV/Å on a shifted 3×3 k-mesh, and gave the listed sites' values on 6×5. The slab has a dipole correction. Its two ends are held, at the distance that PET-MAD's relaxation or else the clean cell gave, unless r²SCAN's stress across it was over 0.3 GPa and so reset that. HSE06, also in our DFT code, ran on the whole cell at r²SCAN's structures. Its value is its difference from r²SCAN on 3×3, added to r²SCAN's. Taking that on 2×2 instead moves the energies and shifts that are given by up to 0.07 eV. For the lower density, only each region's lowest site, and any undistorted rival of a distorted one, were relaxed again by r²SCAN in a wider cell, with spin where they had it and values on 3×3. The meshes leave a change of under about 0.03 eV between the densities unresolved. A site has spin only where a moment is given. Nothing has spin–orbit coupling.", "check_against_measurements": "This method failed its check against measurements: at Si/SiO₂, r²SCAN missed six segregation energies from silicon's interior by 0.46 eV (root mean square), binding all five donors and acceptors 0.4 to 0.5 eV too weakly, and HSE06 did no better. Four energies that involve the oxide's interior put the dopant 2.5 to 4.6 eV too high there, and five potential steps missed measured changes in the band offset, mostly at unknown densities of dopant, by 1.06 eV, against 0.64 eV for guessing no change. No measurement tested the offsets themselves, which site is lowest, or any interface but SiO₂ on Si and on SiC.", "numerical_checks": "In 13 cases at insulators, r²SCAN single points in VASP came within 0.06 eV of our DFT code's for one segregation energy each and any shift, and a finer k-mesh moved those by up to 0.03 eV. A longer search found one lower site for that energy, of N by 0.18 eV, and a form of Se in Si that only a dense sheet can take.", "limits": "This is one ordered interface at 0 K, with one dopant atom in each cell. It has no steps, dislocations, vacancies, clusters or second phases, which can dominate a real sample, and nothing tests whether so much of the dopant would dissolve.", "interface": "Calculated figures here are r²SCAN's, unless another method is named. The slab has 30 Å of Si(110), at r²SCAN's lattice constant (a = 5.444 Å), under 16 Å of SiO₂. The oxide is one small network of SiO₄ tetrahedra, of about 2.3 g/cm³ on average, which stands in for the glass but repeats with the cell. The middle of its widest cage is about 2.9 Å from the nearest atom. No bond dangles, and hydrogen closes both outer faces. The cell has six Si atoms that bond both to O and to the semiconductor, with which they are counted. They lie over 1.9 Å of height, and of them four have one O neighbour and two have three O neighbours. Three O atoms each bridge two of them. It is from 176 networks that were annealed by switching bonds under a model of springs. Of the denser ones with this bonding, the learned potential PET-MAD picked and annealed four of low energy, and r²SCAN's energies chose among those. A real interface has many local structures, and this is only one. It was relaxed in r²SCAN with its top free, and its outer atoms at both ends are held from then on. Two dozen coolings of 3 ps with PET-MAD, which began at 700 to 1900 K, all returned to it.", "definitions": "The segregation energy is that of the cell with Ga on the lowest site found at the interface, less that with it on the lowest found in one side's interior, both in place of Si. It is negative where the dopant prefers the interface, which reaches from about 4.1 Å under the boundary to 3.4 Å over it. The boundary is the height at which Si, below, meets SiO₂. The energies in sites count from that lowest site at the interface. Every cell is neutral and has one dopant, so in an interior too the dopants form a sheet. Its carriers can pass to the other side, 1 to 2 nm away, so that reference isn't a bulk crystal's at a set Fermi level. The shift, or potential step, is the rise that the dopant gives to the bands of SiO₂ against those of Si, from the electrostatic potential at each side's deep atoms. Ga was also tried in place of O or as an interstitial, with DFT only where the potential put that near the lowest. Sites that replace different atoms are compared at the chemical potentials that the crystals Si and SiO₂ set, which is the oxygen-poor limit, with silica or germania in the quartz form.", "warnings": ["Some of these results are doubtful; see the notes after them."], "dopant_density_in_1e14_per_cm2": 1.59, "segregation_energy_eV": {"from the interior of Si": {"r2SCAN": -0.12, "HSE06": -0.15}, "from the interior of SiO₂": {"r2SCAN": null, "HSE06": null}}, "potential_step_eV": {"r2SCAN": 0.31, "HSE06": 0.26}, "lowest_site_at_the_interface": {"relaxed_in": "r2SCAN", "place": "the second atomic layer of Si", "sort": "in place of Si", "height_over_the_boundary_A": -3.0, "neighbours": "4 Si at 2.42 to 2.45 Å", "replaces_atom": 11}, "partition_energy_eV": {"inside SiO₂ less inside Si": {"r2SCAN": null, "HSE06": null}}, "at_a_lower_density_in_r2SCAN": {"dopant_density_in_1e14_per_cm2": 0.8, "segregation_energy_eV": {"from the interior of Si": -0.12, "from the interior of SiO₂": null}, "potential_step_eV": 0.21, "neighbours_at_the_interface": "4 Si at 2.42 to 2.44 Å"}, "sites": [{"relaxed_in": "r2SCAN", "place": "the interior of Si", "sort": "in place of Si", "height_over_the_boundary_A": -14.7, "neighbours": "4 Si at 2.38 to 2.41 Å", "replaces_atom": 43, "counts_as_the_interface": false, "energy_eV": {"r2SCAN": 0.12, "HSE06": 0.15}}, {"relaxed_in": "r2SCAN", "place": "the fifth atomic layer of Si", "sort": "in place of Si", "height_over_the_boundary_A": -8.9, "neighbours": "4 Si at 2.38 to 2.42 Å", "replaces_atom": 25, "counts_as_the_interface": false, "energy_eV": {"r2SCAN": 0.12}, "raises_the_upper_ends_levels_against_the_lowers_by_eV": {"r2SCAN": 0.11}}, {"relaxed_in": "r2SCAN", "place": "the second atomic layer of Si", "sort": "in place of Si", "height_over_the_boundary_A": -3.2, "neighbours": "4 Si at 2.39 to 2.46 Å", "replaces_atom": 7, "counts_as_the_interface": true, "energy_eV": {"r2SCAN": 0.07}, "potential_step_eV": {"r2SCAN": 0.33}}, {"relaxed_in": "r2SCAN", "place": "the second atomic layer of Si", "sort": "in place of Si", "height_over_the_boundary_A": -3.1, "neighbours": "4 Si at 2.39 to 2.47 Å", "replaces_atom": 8, "counts_as_the_interface": true, "energy_eV": {"r2SCAN": 0.04, "HSE06": 0.05}, "potential_step_eV": {"r2SCAN": 0.3, "HSE06": 0.27}}, {"relaxed_in": "r2SCAN", "place": "the second atomic layer of Si", "sort": "in place of Si", "height_over_the_boundary_A": -3.0, "neighbours": "4 Si at 2.42 to 2.45 Å", "replaces_atom": 11, "counts_as_the_interface": true, "energy_eV": {"r2SCAN": 0.0, "HSE06": 0.0}, "potential_step_eV": {"r2SCAN": 0.31, "HSE06": 0.26}}, {"relaxed_in": "r2SCAN", "place": "the first atomic layer of Si", "sort": "in place of Si", "height_over_the_boundary_A": -1.1, "neighbours": "1 O at 1.86 Å and 3 Si at 2.47 to 2.50 Å", "replaces_atom": 115, "counts_as_the_interface": true, "energy_eV": {"r2SCAN": 0.27}, "potential_step_eV": {"r2SCAN": 0.47}}, {"relaxed_in": "r2SCAN", "place": "the second atomic layer of Si", "sort": "in place of Si", "height_over_the_boundary_A": -1.1, "neighbours": "4 Si at 2.39 to 2.47 Å", "replaces_atom": 113, "counts_as_the_interface": true, "energy_eV": {"r2SCAN": 0.12}, "potential_step_eV": {"r2SCAN": 0.26}}, {"relaxed_in": "r2SCAN", "place": "the interior of SiO₂", "sort": "in place of Si", "height_over_the_boundary_A": 6.2, "neighbours": "4 O at 1.79 to 1.83 Å", "replaces_atom": 109, "moment_muB": {"r2SCAN": 0.4}, "counts_as_the_interface": false, "energy_eV": {"r2SCAN": 4.77}, "raises_the_upper_ends_levels_against_the_lowers_by_eV": {"r2SCAN": 2.97}}, {"relaxed_in": "r2SCAN", "place": "the interior of SiO₂", "sort": "in place of Si", "height_over_the_boundary_A": 8.1, "neighbours": "4 O at 1.78 to 1.85 Å", "replaces_atom": 122, "moment_muB": {"r2SCAN": 0.6}, "counts_as_the_interface": false, "energy_eV": {"r2SCAN": 4.84}, "raises_the_upper_ends_levels_against_the_lowers_by_eV": {"r2SCAN": 2.57}}, {"relaxed_in": "r2SCAN", "place": "the interior of SiO₂", "sort": "as an interstitial", "height_over_the_boundary_A": 9.1, "neighbours": "5 O at 2.86 to 3.15 Å", "moment_muB": {"r2SCAN": 0.8}, "counts_as_the_interface": false, "energy_eV": {"r2SCAN": 2.02}, "raises_the_upper_ends_levels_against_the_lowers_by_eV": {"r2SCAN": -1.63}}], "change_in_an_electrons_potential_energy": {"about": "In r²SCAN, with the dopant on that lowest site: the median over the other atoms in slices of 4 Å, against the deep atoms of Si.", "height_over_the_boundary_A": [-29, -25, -21, -18, -14, -10, -6, -2, 2, 6, 10, 14], "eV": [-0.01, -0.01, 0.0, 0.01, 0.04, 0.11, 0.2, 0.26, 0.29, 0.3, 0.31, 0.31]}, "why_null": ["For r²SCAN's segregation energy from SiO₂, HSE06's segregation energy from SiO₂, r²SCAN's partition energy, HSE06's partition energy and the lower density's energy from SiO₂: inside SiO₂ the dopant trades charge with Si, so that its energy there is largely that of charging the slab, and depends on its depth."], "structures": {"about": "Cartesian positions in Å, both relaxed in r²SCAN. The doped one has the lowest site at the interface, and began from PET-MAD's relaxed structure. Atoms count from 1.", "cell": [[6.668, 0.0, 0.0], [0.0, 9.4299, 0.0], [0.0, 0.0, 60.9979]], "boundary_z": 37.82, "held_atoms": [91, 92, 93, 94, 95, 96, 97, 98, 99, 100, 101, 102, 118, 120, 124, 126, 127, 128, 129, 130, 133, 145, 156, 165], "clean": ["Si 0.567 1.468 48.106", "Si 3.583 3.421 53.250", "Si 2.363 8.650 47.657", "Si 4.360 9.141 45.310", "Si 5.279 6.269 39.639", "Si 2.171 5.567 36.552", "Si 3.274 2.391 34.633", "Si 5.557 3.110 34.696", "Si 3.353 0.015 34.574", "Si 1.094 6.248 34.591", "Si 5.528 5.514 34.767", "Si 1.155 8.598 34.629", "Si 2.209 3.135 32.686", "Si 4.441 6.265 32.781", "Si 4.466 8.627 32.688", "Si 2.220 5.480 32.687", "Si 0.011 0.001 32.736", "Si 6.649 2.363 32.731", "Si 5.549 5.493 30.831", "Si 5.548 3.136 30.798", "Si 1.115 8.644 30.801", "Si 1.103 6.286 30.785", "Si 3.342 9.411 30.773", "Si 3.331 2.338 30.779", "Si 4.442 6.275 28.891", "Si 4.449 8.631 28.855", "Si 0.001 9.424 28.873", "Si 2.218 3.134 28.862", "Si 2.218 5.494 28.866", "Si 6.663 2.351 28.872", "Si 3.331 2.349 26.940", "Si 5.553 3.135 26.946", "Si 3.334 9.421 26.936", "Si 1.108 6.279 26.943", "Si 5.553 5.492 26.959", "Si 1.111 8.637 26.946", "Si 2.220 3.136 25.016", "Si 4.443 6.279 25.029", "Si 4.444 8.636 25.014", "Si 2.220 5.494 25.019", "Si 6.666 9.423 25.021", "Si 6.665 2.350 25.020", "Si 5.554 5.494 23.101", "Si 5.554 3.136 23.095", "Si 1.110 8.638 23.095", "Si 1.109 6.280 23.094", "Si 3.332 9.423 23.091", "Si 3.332 2.350 23.093", "Si 4.443 6.280 21.173", "Si 4.444 8.638 21.168", "Si 6.666 9.424 21.170", "Si 2.221 3.137 21.169", "Si 2.220 5.495 21.170", "Si 6.666 2.352 21.170", "Si 3.332 2.352 19.244", "Si 5.555 3.138 19.245", "Si 3.332 9.424 19.244", "Si 1.109 6.282 19.245", "Si 5.555 5.495 19.247", "Si 1.110 8.639 19.245", "Si 2.221 3.139 17.319", "Si 4.444 6.282 17.321", "Si 4.444 8.639 17.319", "Si 2.221 5.496 17.320", "Si 6.666 9.426 17.320", "Si 6.666 2.353 17.320", "Si 5.555 5.497 15.396", "Si 5.555 3.140 15.395", "Si 1.110 8.640 15.395", "Si 1.110 6.283 15.395", "Si 3.333 9.426 15.395", "Si 3.333 2.354 15.395", "Si 4.444 6.284 13.471", "Si 4.444 8.641 13.470", "Si 6.667 9.427 13.471", "Si 2.222 3.140 13.470", "Si 2.222 5.498 13.471", "Si 6.667 2.355 13.471", "Si 3.334 2.355 11.547", "Si 5.555 3.142 11.547", "Si 3.333 9.428 11.547", "Si 1.110 6.285 11.547", "Si 5.556 5.499 11.547", "Si 1.111 8.642 11.547", "Si 2.221 3.143 9.626", "Si 4.444 6.286 9.626", "Si 4.446 8.642 9.626", "Si 2.223 5.499 9.626", "Si 6.666 9.430 9.626", "Si 0.001 2.356 9.626", "Si 5.557 5.501 7.713", "Si 5.557 3.143 7.713", "Si 1.111 8.644 7.713", "Si 1.111 6.287 7.713", "Si 3.334 0.000 7.713", "Si 3.334 2.357 7.713", "H 4.857 5.996 6.500", "H 6.257 2.648 6.500", "H 0.411 9.139 6.500", "H 1.811 5.792 6.500", "H 4.034 8.935 6.500", "H 2.634 2.852 6.500", "Si 6.418 1.852 45.154", "Si 0.259 4.402 48.715", "Si 2.346 7.737 43.420", "Si 0.923 7.784 38.429", "Si 4.346 6.399 36.691", "Si 4.501 8.812 36.525", "Si 3.590 4.908 43.981", "Si 5.688 4.008 41.790", "Si 1.596 2.778 43.025", "Si 2.206 3.159 36.647", "Si 0.143 9.240 36.651", "Si 5.937 0.711 50.585", "Si 6.625 2.201 36.651", "Si 3.734 1.757 40.960", "Si 3.093 8.274 40.574", "Si 1.174 1.818 52.686", "Si 0.315 7.496 45.558", "Si 0.372 7.428 51.647", "Si 2.491 6.385 49.655", "Si 5.752 4.823 45.959", "Si 5.042 5.104 50.980", "Si 3.822 0.589 52.675", "Si 3.871 2.070 37.960", "H 0.418 1.732 53.941", "H 3.541 4.177 54.505", "H 4.339 8.832 53.365", "H 0.593 7.793 53.045", "O 2.201 0.548 52.576", "O 5.015 1.116 44.850", "O 0.981 3.002 48.362", "O 2.069 3.185 52.666", "O 5.935 1.126 49.021", "O 5.844 4.786 47.569", "O 6.095 4.271 50.087", "O 3.858 0.455 37.638", "O 2.616 3.622 43.957", "O 5.730 4.968 40.485", "O 2.706 6.184 43.600", "O 0.297 1.226 46.535", "O 1.432 5.500 48.815", "O 6.576 8.674 50.731", "O 1.759 0.462 48.503", "O 5.826 6.357 51.617", "O 5.037 2.548 41.501", "O 6.431 7.404 39.507", "O 0.169 1.768 51.427", "O 3.801 5.553 50.061", "O 0.154 5.900 45.423", "O 2.452 1.995 41.908", "O 3.427 9.274 46.617", "O 2.141 8.436 39.276", "O 6.182 3.418 45.329", "O 4.240 5.125 45.458", "O 4.500 4.187 52.180", "O 5.511 8.101 45.724", "O 1.756 6.862 51.020", "O 5.438 2.569 37.777", "O 0.974 8.060 44.201", "O 3.535 8.634 44.030", "O 4.030 6.973 40.387", "O 2.147 8.062 41.863", "O 1.219 7.853 46.839", "O 4.214 1.937 53.514", "O 4.800 4.745 42.921", "O 0.532 3.767 42.305", "O 4.002 0.166 40.816", "O 3.408 2.334 39.487", "O 2.989 7.616 48.728", "O 1.357 6.344 37.779", "O 4.891 5.794 38.137", "O 4.431 0.701 51.171", "O 0.819 1.691 43.951"], "doped": ["Si 0.565 1.467 48.101", "Si 3.583 3.421 53.251", "Si 2.360 8.646 47.647", "Si 4.357 9.135 45.297", "Si 5.266 6.272 39.663", "Si 2.154 5.571 36.518", "Si 3.285 2.378 34.591", "Si 5.588 3.063 34.650", "Si 3.362 -0.006 34.540", "Si 1.148 6.248 34.528", "Ga 5.499 5.504 34.772", "Si 1.136 8.590 34.592", "Si 2.224 3.132 32.638", "Si 4.476 6.264 32.704", "Si 4.457 8.617 32.630", "Si 2.250 5.484 32.627", "Si 0.015 -0.016 32.678", "Si 6.659 2.341 32.685", "Si 5.559 5.492 30.761", "Si 5.562 3.135 30.749", "Si 1.124 8.628 30.748", "Si 1.113 6.275 30.721", "Si 3.346 9.418 30.720", "Si 3.342 2.341 30.727", "Si 4.457 6.271 28.820", "Si 4.459 8.627 28.806", "Si 0.010 9.420 28.822", "Si 2.229 3.133 28.808", "Si 2.235 5.488 28.809", "Si 6.675 2.347 28.824", "Si 3.344 2.345 26.889", "Si 5.566 3.131 26.895", "Si 3.345 9.418 26.886", "Si 1.120 6.278 26.887", "Si 5.568 5.487 26.896", "Si 1.122 8.634 26.897", "Si 2.232 3.133 24.966", "Si 4.455 6.276 24.970", "Si 4.456 8.632 24.965", "Si 2.233 5.490 24.966", "Si 6.678 9.420 24.970", "Si 6.678 2.347 24.971", "Si 5.566 5.490 23.046", "Si 5.566 3.133 23.046", "Si 1.121 8.634 23.046", "Si 1.120 6.278 23.043", "Si 3.344 9.420 23.042", "Si 3.343 2.348 23.043", "Si 4.454 6.278 21.121", "Si 4.454 8.635 21.119", "Si 6.677 9.422 21.121", "Si 2.231 3.135 21.120", "Si 2.231 5.492 21.119", "Si 6.676 2.349 21.121", "Si 3.341 2.350 19.195", "Si 5.564 3.136 19.197", "Si 3.342 9.423 19.196", "Si 1.119 6.280 19.196", "Si 5.564 5.493 19.197", "Si 1.119 8.637 19.197", "Si 2.229 3.137 17.272", "Si 4.452 6.280 17.273", "Si 4.452 8.638 17.272", "Si 2.229 5.494 17.272", "Si 6.674 9.424 17.273", "Si 6.674 2.351 17.272", "Si 5.562 5.496 15.348", "Si 5.562 3.138 15.349", "Si 1.116 8.639 15.348", "Si 1.116 6.282 15.348", "Si 3.339 9.425 15.348", "Si 3.339 2.352 15.348", "Si 4.449 6.283 13.425", "Si 4.449 8.640 13.424", "Si 6.672 9.426 13.425", "Si 2.226 3.140 13.425", "Si 2.226 5.497 13.424", "Si 6.672 2.354 13.424", "Si 3.337 2.355 11.502", "Si 5.558 3.141 11.503", "Si 3.336 9.428 11.503", "Si 1.113 6.284 11.503", "Si 5.560 5.498 11.502", "Si 1.114 8.641 11.502", "Si 2.223 3.143 9.583", "Si 4.445 6.286 9.583", "Si 4.448 8.642 9.582", "Si 2.225 5.499 9.582", "Si 6.668 9.430 9.583", "Si 0.003 2.355 9.582", "Si 5.557 5.501 7.670", "Si 5.557 3.143 7.670", "Si 1.111 8.644 7.670", "Si 1.111 6.287 7.670", "Si 3.334 0.000 7.670", "Si 3.334 2.357 7.670", "H 4.857 5.996 6.457", "H 6.257 2.648 6.457", "H 0.411 9.139 6.457", "H 1.811 5.792 6.457", "H 4.034 8.935 6.457", "H 2.634 2.852 6.457", "Si 6.418 1.848 45.145", "Si 0.255 4.401 48.708", "Si 2.340 7.739 43.406", "Si 0.916 7.746 38.408", "Si 4.350 6.401 36.709", "Si 4.465 8.806 36.526", "Si 3.586 4.909 43.971", "Si 5.685 4.002 41.787", "Si 1.596 2.776 43.018", "Si 2.212 3.154 36.592", "Si 0.134 9.204 36.631", "Si 5.938 0.712 50.585", "Si 6.618 2.167 36.605", "Si 3.725 1.770 40.931", "Si 3.085 8.270 40.568", "Si 1.174 1.818 52.686", "Si 0.312 7.491 45.551", "Si 0.372 7.428 51.647", "Si 2.487 6.385 49.651", "Si 5.748 4.820 45.949", "Si 5.040 5.105 50.979", "Si 3.822 0.589 52.675", "Si 3.871 2.090 37.930", "H 0.418 1.732 53.941", "H 3.541 4.177 54.505", "H 4.339 8.833 53.365", "H 0.593 7.793 53.045", "O 2.201 0.548 52.576", "O 5.017 1.109 44.838", "O 0.977 3.001 48.357", "O 2.069 3.185 52.666", "O 5.935 1.123 49.020", "O 5.842 4.784 47.559", "O 6.089 4.272 50.080", "O 3.838 0.475 37.617", "O 2.614 3.621 43.950", "O 5.739 4.967 40.489", "O 2.705 6.185 43.576", "O 0.290 1.225 46.531", "O 1.428 5.498 48.813", "O 6.576 8.675 50.734", "O 1.759 0.461 48.492", "O 5.826 6.357 51.617", "O 5.033 2.545 41.483", "O 6.423 7.396 39.494", "O 0.169 1.770 51.426", "O 3.799 5.556 50.061", "O 0.154 5.894 45.414", "O 2.447 2.005 41.886", "O 3.421 9.266 46.602", "O 2.155 8.370 39.247", "O 6.175 3.414 45.318", "O 4.236 5.128 45.448", "O 4.500 4.187 52.180", "O 5.505 8.092 45.711", "O 1.755 6.864 51.016", "O 5.443 2.566 37.732", "O 0.973 8.057 44.196", "O 3.533 8.633 44.014", "O 4.046 6.980 40.452", "O 2.127 8.083 41.854", "O 1.211 7.850 46.834", "O 4.214 1.937 53.514", "O 4.797 4.737 42.916", "O 0.526 3.760 42.305", "O 3.977 0.179 40.775", "O 3.413 2.362 39.458", "O 2.985 7.614 48.719", "O 1.306 6.298 37.748", "O 4.817 5.799 38.183", "O 4.431 0.702 51.171", "O 0.825 1.687 43.946"]}, "notes_on_the_results": {"warnings": ["The doped cell has a partly filled band. So its step includes the band bending in Si by any carriers that balance the dopant's charge, and isn't a change in the band offset."]}, "run_times": ["r²SCAN relaxation in our DFT code, 43 runs (174 to 348 atoms): 93 to 1,339 s each on 16 vCPUs (AMD EPYC, Intel Xeon).", "search of the dopant's sites with the learned potential PET-MAD (174 atoms): 618 s on 16 vCPUs (Intel Xeon).", "r²SCAN single point in our DFT code, 28 runs (2 to 348 atoms): 4 to 517 s each on 16 vCPUs (AMD EPYC).", "r²SCAN single point in our DFT code, 3 runs (174 to 175 atoms): 455 to 564 s each on 32 vCPUs (AMD EPYC).", "HSE06 single point in our DFT code, 4 runs (174 atoms): 157 to 290 s each on 32 vCPUs (AMD EPYC).", "HSE06 single point in our DFT code, 4 runs (174 atoms): 115 to 131 s each on 16 vCPUs (AMD EPYC).", "r²SCAN band edges of a bulk crystal in our DFT code, 2 runs (2 atoms): 4 to 5 s each on 16 vCPUs (AMD EPYC).", "HSE06 band edges of a bulk crystal in our DFT code (2 atoms): 6 s on 16 vCPUs (AMD EPYC)."]}